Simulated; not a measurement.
{"formula": "Zr3GeCN", "space_group": "P-3m1", "property": "Bader charges", "method": {"name": "r²SCAN, with Bader's analysis of the density", "program": "our DFT code", "known_error": "In our tests on over 100 crystals, our DFT code's and VASP's mean charges of an element differed by 0.01 e in the median, and by about 0.3 e at most, in perchlorates, where our DFT code's match a calculation with all the electrons."}, "notes": ["Sites are numbered by element in the order of the structure's list, and are given only where an element's atoms differ by 0.05 e or more.", "A Bader charge is not an oxidation state: in a salt it's usually smaller, and in an alloy it also counts how the atoms share the space.", "Our own script averages the atoms' charges, and gives any maximum of the density on a bond between two like atoms of a non-metal or metalloid to those atoms.", "Electrons between the atoms, as in an electride, count as an atom's unless the density has a maximum there."], "structure": {"cell": {"a": 3.299, "c": 19.05}, "sites": [["Zr", "1a", 0, 0, 0], ["Zr", "1b", 0, 0, 0.5], ["Zr", "2d", "1/3", "2/3", 0.1361], ["Zr", "2d", "1/3", "2/3", 0.362], ["Ge", "2c", 0, 0, 0.2483], ["C", "2d", "1/3", "2/3", 0.5739], ["N", "2d", "1/3", "2/3", 0.9319]], "relaxed_in": "r²SCAN", "starting_structure": "a calculated one from the Open Quantum Materials Database"}, "values": {"mean_charges_e": {"Zr": 1.75, "Ge": -1.18, "C": -2.09, "N": -1.96}, "charges_of_unlike_sites_e": {"Zr1": 2.0, "Zr2": 1.92, "Zr3": 1.58, "Zr4": 1.7}, "mean_basin_volumes_Å3": {"Zr": 12.9, "Ge": 23.9, "C": 14.3, "N": 12.9}}, "ground_state": {"method": "r²SCAN", "program": "our DFT code", "energy_above_hull_meV_per_atom": 95, "magnetic_order": "none"}, "run_times": {"this_property": ["Our DFT code, r²SCAN single point with Bader charges (12 atoms, 576 k-points): 40 s on 4 vCPUs (Intel Xeon)."]}}